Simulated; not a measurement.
{"formula": "LiMnPaSe4", "space_group": "Imma", "property": "band gap", "method": {"name": "HSE06, without phonons or spin–orbit coupling, but for the values that name the coupling", "program": "dft", "known_error": "In our tests on eight chalcogenides of divalent manganese, HSE06 missed the measured gap by 0.3 eV on average, and was about 1 eV too narrow in the one oxide."}, "notes": ["Whether the gap is direct is judged in the zone of the magnetic cell, which is twice as large as the crystal's primitive cell and folds its bands.", "That is with the moments along c, and is only an estimate, since a magnet's band edges may be other states in the two methods.", "The remaining notes are on the crystal's structure and ground state.", "Few compounds of Pa have been made, so a missing competing phase is likelier than usual.", "r²SCAN+rVV10 can choose the wrong magnetic order, or give one to a crystal that really has none."], "caution": "The crystal's structure or ground state is in some doubt; see the notes after the results.", "structure": {"cell": {"a": 7.843, "b": 8.477, "c": 10.506}, "sites": [["Li", "4e", 0, 0.25, 0.6604], ["Mn", "4c", 0.25, 0.25, 0.25], ["Pa", "4a", 0, 0, 0], ["Se", "8h", 0, 0.0345, 0.2575], ["Se", "8i", 0.2349, 0.25, 0.9891]], "relaxed_in": "r²SCAN+rVV10", "starting_structure": "a calculated one from the Alexandria database"}, "values": {"band_gap_eV": 1.75, "gap_type": "direct", "least_direct_gap_eV": 1.75, "band_gap_with_spin_orbit_eV": 1.58}, "ground_state": {"method": "r²SCAN+rVV10", "program": "dft", "energy_above_hull_meV_per_atom": 28, "band_gap_eV": 0.78, "band_gap_with_spin_orbit_eV": 0.61, "magnetic_order": "antiferromagnetic"}, "notes_on_the_results": {"notes": ["The gap with spin–orbit coupling is HSE06's, less the 0.17 eV that the coupling takes from the gap in r²SCAN+rVV10 on this structure.", "The coupling changes the ground state's gap by at most a third, and on average narrows its direct gaps by under a third of the least one, so the bands are taken not to be inverted by it.", "The remaining notes are on the crystal's structure and ground state.", "The ground state's band edges weren't searched for again with spin–orbit coupling, so its gap with that may be too wide."]}, "run_times": {"this_property": ["HSE06 single point with band energies (28 atoms, 18 k-points, bands at 6 k-points, spin-polarised): 19 min on 32 vCPUs (Intel Xeon)."]}}